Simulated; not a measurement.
{"material": "amorphous SiO₂/largely crystalline HfO₂ with an oxide layer of 50% P and 50% W", "family": "dipole layers between amorphous silica and largely crystalline hafnia", "design": {"dopant": "W", "codopant": "P", "share": 50}, "added_cations_1e14_per_cm2": {"P": 3.63, "W": 3.63}, "method": "Learned potentials made this structure. NEP89 quenched the two films, and PET-MAD relaxed them, and then, with every mass set to 25 u, melted the middle of the stack at 5000 K, held it at 3200 K for 4.5 ps, cooled it to 1400 K in 9 ps and then to 100 K, and relaxed it. r²SCAN at 500 eV (PAW, Γ point, dipole correction) then relaxed it for up to 12 steps, towards 0.12 eV/Å. Atoms tagged 0 stayed where the potentials put them, and those tagged 2 moved as one body. The undoped stacks' and crystalline oxides' values were calculated beforehand in the DFT code, with the same PAW files. A threshold shift is the vacuum step of a blank, which is the same stack with a layer of HfO₂, less this stack's. In trials with P alone, no chain of bonds joined the silica to the hafnia in 3 of 16 cells. The shift of such a cell is that of two separate faces with the oxide between them, and not of a bonded gate stack.", "check_against_measurements": "This method missed its check: for six elements, differences between mean shifts were 0.32 V off, where 0.25 was allowed and predicting no change gives 0.44. That supports a large change's direction, and not its size. The other quantities are unchecked. No measured shift was compared for P. No measured shift was compared for W.", "limits": "There is no silicon channel, gate metal or fixed charge, and the layer was put at the interface by hand. The potentials have no explicit long-range electrostatics. PET-MAD's energies favour large dipoles more than r²SCAN's do, so it probably exaggerates differences between layers. The slab's free faces can set its gap. The melt's height is fixed by an assumed volume for each oxide, which the added thickness mostly repeats.", "note": "This is one small glass. Its step scatters from glass to glass by 0.6 to 1.2 V, depending on the layer, so only the mean of many is a prediction. A state's shares are as the DFT code divides it among the atoms, and another division would give other shares.", "zero_of_the_shifts": "The blank only adds HfO₂ to HfO₂, which should shift nothing, yet its vacuum step lies 0.26 ± 0.05 V from that of the stack with no layer, for an unknown cause. So the zero of these shifts is unsure by about that much, and those from the blank were mostly more negative than the measured ones.", "threshold_shift_of_all_cells_V": {"mean": -0.335, "standard_error": 0.097, "cells": 124, "mean_from_the_stack_with_no_layer": -0.058}, "r2SCAN": {"vacuum_step_hafnia_less_silica_eV": -1.714, "slab_gap_eV": 2.608, "highest_filled_state_shares": {"O": 0.94, "Si": 0.0, "Hf": 0.02, "P": 0.04, "W": 0.0}, "lowest_empty_state_shares": {"O": 0.38, "Si": 0.02, "Hf": 0.04, "P": 0.01, "W": 0.56}, "threshold_shift_V": 0.362, "largest_force_left_eV_per_angstrom": 0.129, "dopants": {"P": {"effective_coordination_number": 3.83, "oxygen_bond_angstrom": 1.535, "share_of_its_oxygens_on_Si": 0.07, "share_of_its_oxygens_on_Hf": 0.6}, "W": {"effective_coordination_number": 4.17, "oxygen_bond_angstrom": 1.817, "share_of_its_oxygens_on_Si": 0.16, "share_of_its_oxygens_on_Hf": 0.58}}, "Si_O_Si_bridges": 46, "oxygens_on_one_Si": 4, "O_O_bonds": 0}, "structure_from_the_learned_potentials": {"cell_angstrom": [10.5, 10.5, 30.0], "elements": "O O O O Si O O Si O Si O Si O O O O O Si Si O O Si Si Si O Si O O O Si O O O Si Si O O O Si O Si O O Si O Si O O Si O O O O O Si O O O O O O Si O Si Si O O O Si O O Si O O Hf O O O O O Hf O Hf Hf O O O Hf Hf O Hf Hf O O Hf Hf O O O O O O O O O Hf O O Hf Hf O O O O O O O Hf O O O Hf Hf Hf O Hf Hf O O O Hf O O O Hf O O O Hf O Hf O Hf O P O O P O O O O P O O O O W O O O W O O O O P O O O O O W W", "tags": "111010101100111010101010011111110101000001110000000000011001110011110001112212122212112122222111111122121221212212112121112111222212211221112122111111111111111111111111111111", "positions_angstrom": [[1.715, 5.928, 12.288], [7.647, 8.4, 9.269], [9.608, 2.532, 11.745], [5.884, 2.443, 5.284], [0.442, 1.832, 11.194], [0.564, 1.267, 5.199], [7.159, 1.657, 11.916], [8.22, 1.629, 8.084], [8.626, 6.016, 9.235], [4.359, 5.146, 10.132], [4.979, 0.571, 7.05], [3.121, 4.092, 7.467], [6.403, 9.589, 11.262], [0.498, 9.254, 9.446], [0.601, 8.119, 11.797], [8.508, 2.124, 5.045], [8.926, 9.373, 11.264], [9.2, 8.319, 5.662], [1.468, 8.091, 8.825], [8.0, 7.351, 5.056], [5.674, 1.193, 9.412], [5.835, 0.018, 8.303], [7.59, 8.556, 10.871], [1.862, 1.843, 8.562], [3.276, 1.653, 5.416], [4.433, 7.745, 8.836], [8.35, 2.062, 9.61], [3.279, 4.896, 8.904], [9.847, 5.707, 11.48], [0.674, 6.582, 11.251], [7.723, 4.243, 11.038], [0.979, 6.719, 9.63], [7.012, 6.582, 7.333], [8.374, 5.717, 10.825], [3.934, 6.487, 5.954], [2.993, 8.243, 9.402], [9.583, 1.3, 7.281], [5.411, 6.386, 5.26], [4.66, 1.943, 6.234], [0.157, 7.94, 5.012], [6.974, 6.236, 5.731], [0.547, 0.271, 11.592], [3.141, 1.821, 9.536], [8.134, 2.664, 11.096], [1.915, 0.639, 7.47], [9.534, 1.0, 5.678], [1.792, 3.168, 7.599], [2.84, 7.321, 5.095], [8.152, 7.243, 8.293], [7.395, 0.229, 7.896], [2.162, 9.77, 5.209], [4.149, 7.168, 7.396], [7.429, 4.682, 5.413], [3.195, 5.057, 6.179], [1.643, 8.293, 5.592], [3.879, 9.833, 14.695], [5.16, 6.513, 9.626], [9.048, 9.944, 5.41], [7.467, 2.858, 7.326], [7.564, 7.02, 11.438], [4.973, 3.626, 10.319], [6.045, 0.49, 12.028], [4.41, 3.12, 7.323], [1.981, 0.748, 5.824], [4.573, 2.05, 10.225], [0.626, 1.946, 9.596], [5.314, 9.081, 8.717], [1.606, 2.53, 12.089], [7.337, 3.072, 5.718], [9.196, 7.953, 7.264], [1.437, 8.235, 7.189], [0.013, 9.387, 11.0], [2.92, 1.155, 16.554], [2.964, 6.318, 20.345], [2.282, 0.445, 24.56], [0.53, 6.844, 24.984], [2.634, 8.953, 17.214], [2.286, 9.692, 22.976], [7.466, 10.249, 20.184], [5.783, 9.699, 22.972], [9.281, 0.446, 24.558], [5.783, 7.172, 23.173], [2.087, 0.263, 21.067], [5.782, 0.449, 24.556], [4.135, 6.222, 17.54], [2.233, 7.743, 14.209], [5.782, 1.922, 23.166], [4.588, 1.347, 15.601], [7.534, 8.286, 23.456], [7.533, 4.404, 24.929], [5.782, 5.698, 24.561], [0.534, 3.032, 23.458], [4.034, 4.403, 24.932], [2.173, 1.256, 19.314], [9.253, 9.56, 20.69], [6.677, 10.036, 18.153], [5.488, 6.085, 19.819], [7.287, 1.392, 18.019], [1.479, 3.765, 19.081], [0.867, 2.986, 21.39], [0.533, 4.402, 24.929], [9.283, 7.167, 23.163], [0.465, 8.514, 21.327], [7.536, 6.846, 24.983], [5.157, 10.492, 16.953], [7.533, 3.036, 23.455], [2.283, 7.164, 23.17], [9.908, 8.992, 18.741], [4.031, 8.284, 23.46], [9.024, 6.11, 21.219], [7.533, 9.654, 24.931], [0.531, 9.651, 24.926], [6.635, 4.26, 18.63], [2.283, 1.915, 23.168], [1.31, 0.486, 14.362], [2.587, 9.246, 19.912], [4.03, 6.844, 24.988], [5.804, 0.654, 21.124], [9.284, 1.918, 23.168], [9.295, 3.35, 19.784], [4.009, 3.646, 21.244], [2.208, 4.531, 20.836], [4.032, 3.035, 23.458], [5.899, 4.276, 20.6], [6.356, 7.884, 18.012], [3.363, 10.478, 18.196], [2.282, 5.695, 24.561], [5.782, 4.45, 22.974], [4.032, 1.595, 24.984], [4.034, 9.653, 24.933], [1.97, 9.304, 15.423], [7.532, 1.596, 24.981], [9.28, 9.695, 22.973], [8.078, 7.971, 21.335], [8.2, 3.086, 17.916], [9.284, 4.444, 22.972], [0.532, 1.593, 24.987], [0.535, 5.888, 20.979], [1.533, 7.446, 19.856], [7.536, 4.956, 21.375], [9.282, 5.698, 24.555], [9.56, 4.788, 17.38], [0.534, 8.281, 23.455], [2.285, 4.444, 22.977], [5.122, 9.053, 14.131], [0.747, 6.542, 18.214], [7.794, 3.374, 15.971], [6.498, 4.068, 15.468], [0.117, 9.183, 16.259], [9.243, 7.267, 16.977], [0.01, 0.708, 20.598], [6.392, 5.403, 16.311], [9.525, 8.816, 17.231], [4.637, 1.22, 11.633], [4.549, 8.121, 12.988], [6.003, 8.357, 15.054], [3.733, 5.508, 14.341], [0.31, 2.425, 19.479], [8.274, 9.572, 16.93], [1.105, 3.325, 14.843], [5.367, 3.089, 16.044], [1.855, 2.137, 13.897], [4.028, 5.677, 11.617], [5.841, 10.422, 13.564], [3.621, 2.258, 14.029], [6.639, 2.389, 20.904], [9.79, 6.127, 17.965], [8.946, 6.358, 19.228], [5.036, 10.446, 19.418], [3.901, 0.813, 21.594], [10.123, 1.904, 17.918], [6.4, 4.253, 14.013], [3.275, 6.588, 13.149], [5.77, 6.174, 17.998]]}, "structure_after_r2SCAN": {"cell_angstrom": [10.5, 10.5, 30.0], "elements": "O O O O Si O O Si O Si O Si O O O O O Si Si O O Si Si Si O Si O O O Si O O O Si Si O O O Si O Si O O Si O Si O O Si O O O O O Si O O O O O O Si O Si Si O O O Si O O Si O O Hf O O O O O Hf O Hf Hf O O O Hf Hf O Hf Hf O O Hf Hf O O O O O O O O O Hf O O Hf Hf O O O O O O O Hf O O O Hf Hf Hf O Hf Hf O O O Hf O O O Hf O O O Hf O Hf O Hf O P O O P O O O O P O O O O W O O O W O O O O P O O O O O W W", "tags": "111010101100111010101010011111110101000001110000000000011001110011110001112212122212112122222111111122121221212212112121112111222212211221112122111111111111111111111111111111", "positions_angstrom": [[1.778, 5.913, 12.272], [7.652, 8.398, 9.27], [9.697, 2.549, 11.755], [5.884, 2.443, 5.284], [0.546, 1.821, 11.28], [0.564, 1.267, 5.199], [7.239, 1.646, 11.904], [8.22, 1.629, 8.084], [8.642, 6.021, 9.236], [4.409, 5.129, 10.082], [4.979, 0.571, 7.05], [3.121, 4.092, 7.467], [6.439, 9.596, 11.261], [0.54, 9.274, 9.46], [0.666, 8.12, 11.803], [8.508, 2.124, 5.045], [8.966, 9.351, 11.25], [9.2, 8.319, 5.662], [1.49, 8.103, 8.827], [8.0, 7.351, 5.056], [5.698, 1.175, 9.422], [5.835, 0.018, 8.303], [7.621, 8.552, 10.872], [1.862, 1.843, 8.562], [3.276, 1.653, 5.416], [4.45, 7.742, 8.831], [8.393, 2.075, 9.605], [3.291, 4.894, 8.894], [9.89, 5.736, 11.481], [0.728, 6.59, 11.254], [7.788, 4.244, 11.063], [1.004, 6.73, 9.624], [7.012, 6.582, 7.333], [8.417, 5.725, 10.832], [3.934, 6.487, 5.954], [3.017, 8.248, 9.406], [9.583, 1.3, 7.281], [5.411, 6.386, 5.26], [4.66, 1.943, 6.234], [0.157, 7.94, 5.012], [6.974, 6.236, 5.731], [0.575, 0.252, 11.648], [3.174, 1.813, 9.513], [8.22, 2.668, 11.106], [1.915, 0.639, 7.47], [9.534, 1.0, 5.678], [1.792, 3.168, 7.599], [2.84, 7.321, 5.095], [8.152, 7.243, 8.293], [7.395, 0.229, 7.896], [2.162, 9.77, 5.209], [4.149, 7.168, 7.396], [7.429, 4.682, 5.413], [3.195, 5.057, 6.179], [1.643, 8.293, 5.592], [4.29, 9.412, 14.873], [5.199, 6.504, 9.587], [9.048, 9.944, 5.41], [7.467, 2.858, 7.326], [7.586, 7.016, 11.439], [5.023, 3.612, 10.264], [6.104, 0.507, 12.024], [4.41, 3.12, 7.323], [1.981, 0.748, 5.824], [4.598, 2.043, 10.215], [0.697, 1.952, 9.672], [5.327, 9.077, 8.705], [1.743, 2.397, 12.233], [7.337, 3.072, 5.718], [9.196, 7.953, 7.264], [1.437, 8.235, 7.189], [0.054, 9.382, 11.018], [3.271, 0.377, 16.743], [3.669, 5.43, 20.696], [2.961, -0.459, 24.814], [1.209, 5.94, 25.239], [3.161, 8.302, 17.27], [2.965, 8.788, 23.23], [8.067, 9.358, 20.388], [6.462, 8.795, 23.227], [9.96, -0.457, 24.812], [6.462, 6.268, 23.428], [2.686, -0.785, 21.269], [6.461, -0.455, 24.811], [4.618, 5.365, 17.981], [2.441, 7.678, 14.212], [6.461, 1.018, 23.421], [4.92, 0.823, 15.745], [8.213, 7.382, 23.71], [8.212, 3.5, 25.184], [6.461, 4.795, 24.816], [1.213, 2.128, 23.712], [4.713, 3.499, 25.187], [2.772, 0.355, 19.587], [9.859, 8.708, 20.896], [7.206, 9.389, 18.294], [6.199, 5.284, 20.143], [8.031, 0.625, 18.252], [2.181, 2.88, 19.358], [1.508, 2.139, 21.659], [1.212, 3.498, 25.184], [9.962, 6.263, 23.418], [1.232, 7.765, 21.538], [8.215, 5.942, 25.238], [5.687, 10.031, 17.116], [8.212, 2.132, 23.71], [2.962, 6.261, 23.424], [10.506, 8.201, 18.966], [4.71, 7.38, 23.714], [9.706, 5.206, 21.44], [8.212, 8.75, 25.186], [1.21, 8.747, 25.181], [7.278, 3.424, 18.893], [2.962, 1.011, 23.423], [1.584, 0.222, 14.493], [3.3, 8.33, 20.011], [4.71, 5.941, 25.242], [6.416, -0.235, 21.36], [9.963, 1.014, 23.423], [9.969, 2.58, 20.04], [4.69, 2.74, 21.487], [2.899, 3.63, 21.114], [4.711, 2.131, 23.712], [6.584, 3.4, 20.846], [6.688, 7.194, 18.238], [3.947, 9.703, 18.366], [2.961, 4.791, 24.816], [6.461, 3.546, 23.229], [4.711, 0.691, 25.238], [4.713, 8.749, 25.188], [2.356, 9.087, 15.675], [8.21, 0.692, 25.236], [9.959, 8.791, 23.228], [8.796, 7.081, 21.57], [8.871, 2.364, 18.147], [9.962, 3.54, 23.226], [1.212, 0.689, 25.242], [1.219, 5.046, 21.26], [2.259, 6.543, 20.128], [8.201, 4.089, 21.649], [9.961, 4.794, 24.81], [10.262, 3.994, 17.586], [1.212, 7.377, 23.71], [2.964, 3.54, 23.231], [5.464, 8.839, 14.018], [1.47, 5.685, 18.483], [8.312, 2.711, 16.258], [7.029, 3.42, 15.753], [0.573, 8.635, 16.502], [10.038, 6.469, 17.174], [0.629, -0.147, 20.843], [6.915, 4.739, 16.628], [10.094, 8.032, 17.475], [4.689, 1.242, 11.647], [4.758, 7.959, 12.932], [6.598, 8.231, 14.697], [3.827, 5.364, 14.269], [0.96, 1.576, 19.763], [8.733, 8.58, 17.212], [1.298, 2.973, 15.05], [5.87, 2.453, 16.272], [2.076, 1.876, 14.022], [4.087, 5.632, 11.568], [5.899, 10.394, 13.552], [3.822, 1.928, 14.363], [7.285, 1.504, 21.165], [10.511, 5.323, 18.189], [9.642, 5.551, 19.441], [5.645, 9.725, 19.594], [4.509, -0.205, 21.829], [10.788, 1.106, 18.184], [6.959, 3.654, 14.308], [3.366, 6.507, 13.128], [6.282, 5.448, 18.321]]}, "run_times": ["melt and quench of 2 cells with the learned potential PET-MAD, 64 runs (174 atoms): 2,220 to 6,675 s each on 4 vCPUs (AMD EPYC, Intel Xeon).", "r²SCAN relaxation, 128 runs (174 atoms): 137 to 687 s each on 16 vCPUs (AMD EPYC, Intel Xeon).", "HSE06 single point, 4 runs (174 atoms): 412 to 804 s each on 16 vCPUs (AMD EPYC, Intel Xeon)."]}